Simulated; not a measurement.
{"formula": "Bi2(SeO3)3", "space_group": "P2_1/c", "property": "large polarons", "method": {"name": "r²SCAN, by Fröhlich's model and Feynman's solution of it, from the band masses, the Born charges and the vibrations at Γ", "program": "dft", "known_error": "In our tests on six simple semiconductors and halides, the electrons' coupling lay within 20% of the value that follows from measurements in five (listed by Devreese, arXiv:cond-mat/0004497) and was half of it in CuCl (whose measured phonon we took from memory), and holes, edges of d or f bands and compounds of Pb, Bi or Po weren't tested."}, "notes": ["Spin–orbit coupling is left out. Where an edge is made of the levels of Bi or Se, other than s levels, it can change that carrier's mass severalfold, and the other values change with the mass.", "Masses are in electron masses, at the polar phonons' energy from each band edge, and α is the Fröhlich coupling. The model leaves out short-range forces, which can trap a carrier whatever its α.", "Here k is in the reciprocal vectors of the cell that is given.", "The remaining notes are on the crystal's structure and ground state.", "With spin–orbit coupling a gap in r²SCAN is usually too narrow, so it needn't be nearer the real one than the gap without."], "caution": "The crystal's structure or ground state is in some doubt; see the notes after the results.", "values": {"electron_frohlich_coupling": null, "electron_polaron_binding_meV": null, "electron_polaron_mass_m_e": null, "hole_frohlich_coupling": 11.7, "hole_polaron_binding_meV": null, "hole_polaron_mass_m_e": null, "mean_longitudinal_polar_phonon_meV": 44}, "structure": {"cell": {"a": 13.543, "b": 4.735, "c": 15.402, "beta": 117.67}, "sites": [["Bi", "4e", 0.1534, 0.1377, 0.3439], ["Bi", "4e", 0.3313, 0.1332, 0.6887], ["Se", "4e", 0.0682, 0.7165, 0.1234], ["Se", "4e", 0.3293, 0.6224, 0.5185], ["Se", "4e", 0.4286, 0.5934, 0.8673], ["O", "4e", 0.0452, 0.6505, 0.7181], ["O", "4e", 0.057, 0.0506, 0.4326], ["O", "4e", 0.1567, 0.0551, 0.6827], ["O", "4e", 0.2131, 0.7039, 0.4109], ["O", "4e", 0.288, 0.6789, 0.6061], ["O", "4e", 0.2976, 0.0359, 0.293], ["O", "4e", 0.3179, 0.2377, 0.0102], ["O", "4e", 0.4127, 0.5573, 0.3395], ["O", "4e", 0.4892, 0.0337, 0.3003]], "relaxed_in": "r²SCAN", "starting_structure": "a measured one from the Crystallography Open Database"}, "ground_state": {"method": "r²SCAN", "program": "dft", "energy_above_hull_meV_per_atom": 0, "magnetic_order": "none"}, "notes_on_the_results": {"notes": ["ε∞ is 4.18 and ε₀ is 20.3, and 1/ε∞ − 1/ε₀, as a mean over directions, is 0.189. The longitudinal polar modes that screen most lie between 20 and 98 meV. One mean stands for them only roughly.", "Electrons, at a point near k = (0.25, 0.34, 0.32): the conductivity mass is 1.6, and α uses ⟨√m⟩² = 2.0. Summed over the polar modes, α is 5.02, and with a mean phonon of 44 meV the length √(ħ/2mω) is 6.6 Å. The polaron is bound by 236 meV, and its mass is 13. With the band's anisotropy, the coupling adds to the polaron's mass, to first order, as α = 7.58 would in a round band. By direction and band, the masses run from about 0.58 to 18 or more, so one mass stands for them only roughly. The polaron's mass is unsure, since at so strong a coupling it rises steeply with any error in α, and the carrier may trap itself. None of these numbers for the electrons counts as a value, since in some directions their band turns back short of the energy at which its mass is fitted, so that the fitted masses jump from one direction to the next.", "Holes, at Γ: the conductivity mass is 11, and α uses ⟨√m⟩² = 11. Summed over the polar modes, α is 11.69, and with a mean phonon of 44 meV the length √(ħ/2mω) is 2.8 Å. The polaron is bound by 763 meV, and its mass is 3300. With the band's anisotropy, the coupling adds to the polaron's mass, to first order, as α = 13.13 would in a round band. By direction and band, the masses run from about 5.6 to 24 or more, so one mass stands for them only roughly. The polaron's binding and mass count as no value, since so strongly coupled a carrier may well trap itself and hop, which a large polaron's model doesn't describe.", "Each band within 0.12 eV of an edge is calculated out to 0.4 Å⁻¹ from it, and interpolated smoothly between the calculated directions. The conductivity mass is from the carriers' mean squared speed in those bands, by Boltzmann's weights. Their kT is set to two fifths of the phonons' energy, so that a parabolic band's current would be carried at that energy.", "For the coupling and the range of masses, a band is taken as a parabola in each direction, which understates α and the polaron's mass where it flattens further out. Where it doesn't reach the phonons' energy, the parabola is fitted where it comes nearest to that, and is rough. In the coupling, a split-off band counts by its Boltzmann factor at 300 K, or is left out if it's over 0.04 eV away and flat in some direction. A polaron's mass is the conductivity mass times the factor that Feynman's whole solution gives for the ellipsoid that best fits its band.", "The remaining notes are on the crystal's structure and ground state.", "The ground state's band edges weren't searched for again with spin–orbit coupling, so its gap with that may be too wide.", "Without spin–orbit coupling, a wide gap in r²SCAN of an oxide of Bi is typically within about 10% of the measured edge of absorption."]}, "run_times": {"this_property": ["r²SCAN DFPT Γ-point phonons, permittivity and Born charges with their ground state (56 atoms, 15 k-points, further k-points of its own for the field's response): 7.0 min on 16 vCPUs (AMD EPYC).", "r²SCAN single point with band energies, 7 runs (56 atoms, 15 k-points): from 8 s (bands at 1 k-point) to 2.9 min (bands at 196 k-points) on 16 vCPUs (AMD EPYC), summing to 8.3 min.", "Together these used 4.1 vCPU-hours."]}}